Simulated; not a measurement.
{"formula": "Mn3Pd2Au3", "space_group": "P-62m", "property": "altermagnetism and spin splitting", "method": {"name": "r²SCAN", "program": "dft", "known_error": "Its classing of a given order agreed with a second analysis for all 137 antiferromagnets in our tests, so it is as sure as the calculated order and structure."}, "notes": ["The values leave out spin–orbit coupling.", "The remaining notes are on the crystal's structure and ground state.", "r²SCAN can give a metal moments that are too large, or that the real one lacks, and can choose the wrong order.", "r²SCAN's large moments on Mn made several metals' volumes over 5% too large in our tests."], "caution": "The crystal's structure or ground state is in some doubt; see the notes after the results.", "values": {"is_altermagnet": false, "largest_spin_moment_within_a_sphere_μB": 4.16}, "structure": {"cell": {"a": 7.243, "c": 2.841}, "sites": [["Mn", "3f", 0.3915, 0, 0], ["Pd", "2d", "1/3", "2/3", 0.5], ["Au", "3g", 0.7633, 0, 0.5]], "relaxed_in": "r²SCAN", "starting_structure": "a calculated one from the Alexandria database"}, "ground_state": {"method": "r²SCAN", "program": "dft", "energy_above_hull_meV_per_atom": 60, "magnetic_order": "antiferromagnetic"}, "notes_on_the_results": {"notes": ["In the calculated order, spins are opposed in all of the Mn–Mn pairs at 2.84 Å and in 1/3 at 3.87 Å. The real crystal's pattern can be another.", "It isn't an altermagnet, since a translation takes one spin's atoms to the other's, which makes the two spins' bands the same at every k-point. None of the orders that were searched is one.", "The remaining notes are on the crystal's structure and ground state.", "In its magnetic order, a distortion strains the crystal by up to 0.6% and shifts atoms by up to 0.05 Å, which is averaged out in the structure that is given."]}}